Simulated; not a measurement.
{"formula": "Ni3ZnSi5", "space_group": "C2/c", "property": "electric field gradients and quadrupole couplings", "method": {"name": "r²SCAN", "program": "our DFT code", "known_error": "In our tests on 74 crystals, 83 quadrupole couplings of various elements lay typically 10% from the measured ones, and within 25% four times in five, though small ones can be far off."}, "notes": ["The gradients are for atoms at rest. Vzz is the tensor's principal value of largest size. A coupling is the size of eQVzz/h, for the isotope's tabulated quadrupole moment Q (Stone, IAEA, INDC(NDS)-0833, 2021). A site's number counts its element's sites in the structure's order."], "caution": "Some of these results are doubtful; see the notes after them.", "values": {"sites": {"Ni1": {"Vzz_1e21_V_per_m2": -2.56, "asymmetry": 0.18, "isotope": "61Ni", "quadrupole_coupling_size_MHz": 10.0, "highest_NQR_line_MHz": 5.04}, "Ni2": {"Vzz_1e21_V_per_m2": -1.74, "asymmetry": 0.39, "isotope": "61Ni", "quadrupole_coupling_size_MHz": 6.8, "highest_NQR_line_MHz": 3.49}, "Zn": {"Vzz_1e21_V_per_m2": -0.49, "asymmetry": 0.83, "Vzz_axis": "along a", "isotope": "67Zn", "quadrupole_coupling_size_MHz": 1.45, "highest_NQR_line_MHz": 0.394}, "Si1": {"Vzz_1e21_V_per_m2": -1.88, "asymmetry": 0.18}, "Si2": {"Vzz_1e21_V_per_m2": -1.05, "asymmetry": 0.24}, "Si3": {"Vzz_1e21_V_per_m2": -0.9, "asymmetry": 0.14}}}, "structure": {"cell": {"a": 12.092, "b": 5.409, "c": 7.598, "beta": 108.43}, "sites": [["Ni", "4a", 0, 0, 0], ["Ni", "8f", 0.1731, 0.4881, 0.3368], ["Zn", "4e", 0, 0.7363, 0.25], ["Si", "4e", 0, 0.2478, 0.25], ["Si", "8f", 0.1641, 0.2533, 0.5856], ["Si", "8f", 0.1659, 0.2487, 0.0801]], "relaxed_in": "r²SCAN", "starting_structure": "a guess, made by putting other elements into another crystal's structure, and relaxing or resizing it with learned potentials"}, "ground_state": {"method": "r²SCAN", "program": "our DFT code", "energy_above_hull_meV_per_atom": 0, "magnetic_order": "none"}, "notes_on_the_results": {"notes": ["At Zn, a coarser mesh of k-points changes the gradient by 21%.", "The gradient at Ni1 and Ni2 is less sure than the known error says. In our repeats of gradients over 0.3 × 10²¹ V/m² that passed our other checks, our DFT code's and VASP's sizes differed by over a quarter at 17 of 48 sites of Ni and 12 of 44 of Ir, against 4% of all others.", "At Ni1, Ni2, Si1, Si2 and Si3, a coarser mesh of k-points may change the gradient by up to a quarter, or by 0.04 × 10²¹ V/m² where it is small.", "Where the asymmetry is near 1, Vzz's sign and axis say little."]}, "run_times": {"this_property": ["Our DFT code, r²SCAN single point with electric field gradients, 2 runs (18 atoms): 20 s (432 k-points) and 41 s (972 k-points) on 16 vCPUs (AMD EPYC)."]}}